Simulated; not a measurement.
{"formula": "Ca3YMg4", "space_group": "P4/mmm", "property": "electric field gradients and quadrupole couplings", "method": {"name": "r²SCAN", "program": "dft", "known_error": "In our tests on 74 crystals, none a known magnet or with a U, 83 quadrupole couplings lay typically 10% from the measured ones, but small ones can be far off, and in four salts with nearly degenerate d orbitals Fe's Mössbauer splittings were mostly 1.6 to 3 times too large."}, "notes": ["The gradients are for atoms at rest. Vzz is the tensor's principal value of largest size. A coupling is the size of eQVzz/h, for the isotope's tabulated quadrupole moment Q (Stone, IAEA, INDC(NDS)-0833, 2021). A site's number counts its element's sites in the structure's order.", "The gradients are those of the magnetic state, whose order, uneven filling of the orbitals or slight distortion can give a site a gradient or an asymmetry that the structure's symmetry forbids. Where it makes a site's atoms differ, the largest is given. An NQR line leaves out the hyperfine field of that order, which would split it."], "caution": "Some of these results are doubtful; see the notes after them.", "structure": {"cell": {"a": 3.917, "c": 15.825}, "sites": [["Ca", "1a", 0, 0, 0], ["Ca", "2g", 0, 0, 0.2561], ["Y", "1b", 0, 0, 0.5], ["Mg", "2h", 0.5, 0.5, 0.1267], ["Mg", "2h", 0.5, 0.5, 0.3846]], "relaxed_in": "r²SCAN", "starting_structure": "a calculated one from the Alexandria database"}, "values": {"sites": {"Ca1": {"Vzz_1e21_V_per_m2": null}, "Ca2": {"Vzz_1e21_V_per_m2": -0.5, "asymmetry": 0.0, "isotope": "43Ca", "quadrupole_coupling_size_MHz": 0.496, "highest_NQR_line_MHz": 0.106}, "Y": {"Vzz_1e21_V_per_m2": 3.17, "asymmetry": 0.0}, "Mg1": {"Vzz_1e21_V_per_m2": -0.09, "asymmetry": 0.0, "Vzz_axis": "along c", "isotope": "25Mg", "quadrupole_coupling_size_MHz": 0.426, "highest_NQR_line_MHz": 0.128}, "Mg2": {"Vzz_1e21_V_per_m2": 0.15, "asymmetry": 0.0, "Vzz_axis": "along c (towards a neighbouring Mg)", "isotope": "25Mg", "quadrupole_coupling_size_MHz": 0.717, "highest_NQR_line_MHz": 0.215}}}, "ground_state": {"method": "r²SCAN", "program": "dft", "energy_above_hull_meV_per_atom": 16, "magnetic_order": "ferromagnetic", "kind_of_order_is_decided_in_this_method": false}, "notes_on_the_results": {"notes": ["In 10²¹ V/m², Vzz comes out as +0.16 (asymmetry 0.00) at Ca1. That isn't given as a value, since it changes much with the k-points.", "At Mg1, a coarser mesh of k-points changes the gradient by 7%.", "At Ca2 and Y, a coarser mesh of k-points may change the gradient by up to a quarter, or by 0.04 × 10²¹ V/m² where it is small.", "The remaining notes are on the crystal's structure and ground state.", "The magnetic order is undecided, since the lowest states are too close to rank with confidence. DFT often gives a metal weak moments that the real one lacks, so this one's may not be real."]}, "run_times": {"this_property": ["r²SCAN single point with electric field gradients, 2 runs (8 atoms, spin-polarised): 25 s (768 k-points) and 64 s (1,734 k-points) on 16 vCPUs (AMD EPYC)."]}}